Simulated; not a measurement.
{"formula": "K2Ca2WO6", "space_group": "C2/m", "property": "band gap", "method": {"name": "HSE06, without phonons or spin–orbit coupling, but for the values that name the coupling", "program": "dft"}, "notes": ["The change that spin–orbit coupling makes to the gap is from HSE06 made self-consistent with it.", "Coordinates of k are in the reciprocal axes of the conventional cell."], "structure": {"cell": {"a": 5.806, "b": 9.774, "c": 6.471, "beta": 107.36}, "sites": [["K", "4g", 0, 0.1712, 0], ["Ca", "4h", 0, 0.3365, 0.5], ["W", "2c", 0, 0, 0.5], ["O", "4i", 0.2172, 0, 0.3236], ["O", "8j", 0.197, 0.1436, 0.6742]], "relaxed_in": "r²SCAN", "starting_structure": "a calculated one from the Alexandria database"}, "values": {"band_gap_eV": 4.94, "gap_type": "direct", "valence_top_at": "zone-boundary point k = (0, 1, 0)", "conduction_bottom_at": "zone-boundary point k = (0, 1, 0)", "least_direct_gap_eV": 4.94, "band_gap_with_spin_orbit_eV": 4.88, "least_direct_gap_with_spin_orbit_eV": 4.88}, "ground_state": {"method": "r²SCAN", "program": "dft", "energy_above_hull_meV_per_atom": 49, "band_gap_eV": 3.87, "band_gap_with_spin_orbit_eV": 3.8, "magnetic_order": "none"}, "notes_on_the_results": {"on_the_method": {"known_error": "In our tests on 35 oxides of early transition metals to which it gave over 4 eV, HSE06's gap was always wider than the measured one, mostly an edge of absorption, by 1.0 eV on average."}}, "run_times": {"this_property": ["HSE06 single point with band energies, 2 runs (11 atoms): 8 s (3×3×3 k-mesh, bands at 1 k-point) and 11 s (30 k-points, bands at 5 k-points) on 16 vCPUs (Intel Xeon).", "HSE06+SOC single point with band energies (11 atoms, 3×3×3 k-mesh, bands at 1 k-point): 61 s on 16 vCPUs (Intel Xeon).", "Together these used 21 vCPU-minutes."]}}